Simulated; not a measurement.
{"formula": "Mg2As", "space_group": "I4/mmm", "property": "electric field gradients and quadrupole couplings", "method": {"name": "r²SCAN", "program": "dft", "known_error": "In our tests on 74 crystals, 83 quadrupole couplings of various elements lay typically 10% from the measured ones, and within 25% four times in five, though small ones can be far off."}, "notes": ["The gradients are for atoms at rest. Vzz is the tensor's principal value of largest size. A coupling is the size of eQVzz/h, for the isotope's tabulated quadrupole moment Q (Stone, IAEA, INDC(NDS)-0833, 2021). A site's number counts its element's sites in the structure's order."], "caution": "Some of these results are doubtful; see the notes after them.", "values": {"sites": {"Mg1": {"Vzz_1e21_V_per_m2": -0.87, "asymmetry": 0.08, "isotope": "25Mg", "quadrupole_coupling_size_MHz": 4.17, "highest_NQR_line_MHz": 1.25}, "Mg2": {"Vzz_1e21_V_per_m2": -1.25, "asymmetry": 0.0, "isotope": "25Mg", "quadrupole_coupling_size_MHz": 6.01, "highest_NQR_line_MHz": 1.8}, "As": {"Vzz_1e21_V_per_m2": -2.52, "asymmetry": 0.0, "Vzz_axis": "along c (towards a neighbouring Mg)", "isotope": "75As", "quadrupole_coupling_size_MHz": 18.9, "highest_NQR_line_MHz": 9.46}}}, "structure": {"cell": {"a": 4.1, "c": 13.977}, "sites": [["Mg", "4c", 0, 0.5, 0], ["Mg", "4e", 0, 0, 0.1715], ["As", "4e", 0, 0, 0.3618]], "relaxed_in": "r²SCAN", "starting_structure": "a calculated one from the Open Quantum Materials Database"}, "ground_state": {"method": "r²SCAN", "program": "dft", "energy_above_hull_meV_per_atom": 127, "magnetic_order": "none"}, "notes_on_the_results": {"notes": ["By Löwdin's projections, As's p orbital along the axis of Vzz holds 1.67 electrons, and the two across it 1.65 each on average. These counts move charge from anions to cations, so they compare only between sites with like neighbours, and to about 0.03 electron. In our tests an imbalance of under 0.2 electron followed the gradient poorly.", "At Mg1 and Mg2, a coarser mesh of k-points may change the gradient by up to a quarter, or by 0.04 × 10²¹ V/m² where it is small."]}, "run_times": {"this_property": ["r²SCAN single point with electric field gradients (6 atoms, 3,200 k-points): 11 s on 16 vCPUs (Intel Xeon).", "r²SCAN single point with electric field gradients (6 atoms, 1,728 k-points): 21 s on 4 vCPUs (Intel Xeon).", "r²SCAN single point (6 atoms, 800 k-points): 22 s on 4 vCPUs (Intel Xeon).", "Together these used 5.8 vCPU-minutes."]}}